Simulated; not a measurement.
{"material": "Au(001) on OsO₂(110) (rutile structure)", "family": "metal films on metallic oxides", "design": {"metal": "Au(001)", "substrate": "OsO2(110)"}, "interface": "Au(001) on OsO₂(110) (rutile structure)", "metal_structure": "fcc", "model": "A clean film on a clean face, at 0 K. It is strained to a common cell with at least six of its atoms to a layer, and never to a smaller one or a multiple of that, even where the two lattices match, so it usually meets the face at many different sites. The work of adhesion is the work to part them, or twice the metal's surface energy if that is less. The contact angle follows from it by the Young–Dupré equation.", "method": "r²SCAN+rVV10 with PAW at 450 eV, in the DFT code. The learned potential PET-MAD searched for the face's reconstruction and the film's placing, and DFT relaxed the lowest that it found, with the ceramic's lower half held and the film's outer layers rigid. There is no dipole correction. Each material's crystal and surface energy, and an insulator's band edges, were calculated once beforehand, and aren't among this design's timed runs.", "check_against_measurements": {"summary": "No measurement of wetting was found for these crystals, so the values are unchecked. On insulating oxides and halides, the same method's changes were 0.73 J/m² off, against 0.84 for predicting none.", "properties": {}}, "caution": "Some of these results are doubtful; see the notes after them.", "work_of_adhesion_J_per_m2": 1.48, "work_to_part_J_per_m2": 1.48, "work_to_part_before_sides_relax_J_per_m2": 1.81, "work_to_part_by_PET_MAD_J_per_m2": 0.81, "contact_angle_degrees": 86, "metal_surface_energy_J_per_m2": 1.39, "ceramic_surface_energy_mean_of_both_faces_J_per_m2": 2.04, "first_layer_above_highest_ceramic_atom_angstrom": 1.66, "first_layer_to_nearest_ceramic_atom": {"Au–O": {"least_angstrom": 2.17, "mean_angstrom": 2.61}, "Au–Os": {"least_angstrom": 2.67, "mean_angstrom": 3.05}}, "in_the_top_angstrom_of_a_cell_of_the_bare_face": "1 O", "area_angstrom2": 80.4, "film_principal_strains": [0.0374, 0.024], "angle_as_laid_between_film_shortest_in_plane_bond_and_face_shortest_repeat_degrees": 44.6, "k_mesh": [3, 3, 1], "crystals": ["OsO₂ is indexed in P42/mnm, with a = 4.453 Å, c = 3.190 Å, as DFT relaxed it. It started from the Crystallography Open Database's entry 9007542, which PET-MAD relaxed first."], "structure_relaxed_by_PET_MAD": {"cell_angstrom": [[-6.298, 6.381, 0.0], [-6.298, -6.381, 0.0], [0.0, 0.0, 27.487]], "elements": ["O", "O", "O", "O", "Os", "Os", "Os", "Os", "Os", "Os", "Os", "Os", "O", "O", "O", "O", "O", "O", "O", "O", "O", "O", "O", "O", "O", "O", "O", "O", "Os", "Os", "Os", "Os", "Os", "Os", "Os", "Os", "O", "O", "O", "O", "O", "O", "O", "O", "O", "O", "O", "O", "O", "O", "O", "O", "Os", "Os", "Os", "Os", "Os", "Os", "Os", "Os", "O", "O", "O", "O", "O", "O", "O", "O", "O", "O", "O", "O", "Au", "Au", "Au", "Au", "Au", "Au", "Au", "Au", "Au", "Au", "Au", "Au", "Au", "Au", "Au", "Au", "Au", "Au", "Au", "Au", "Au", "Au", "Au", "Au", "Au", "Au", "Au", "Au", "Au", "Au", "Au", "Au", "Au", "Au", "Au", "Au"], "positions_angstrom": [[-3.152, 3.192, 5.5], [-3.152, 0.001, 5.5], [-9.45, 0.001, 5.5], [-3.152, -3.189, 5.5], [-6.301, -3.189, 6.724], [-0.003, 0.001, 6.724], [-6.301, 0.001, 6.724], [-6.301, 3.192, 6.724], [-9.45, -1.594, 6.574], [-3.152, 1.596, 6.574], [-9.45, 1.596, 6.574], [-3.152, -1.594, 6.574], [-5.106, 4.787, 6.613], [-5.106, 1.596, 6.613], [-5.106, -4.784, 6.613], [-5.106, -1.594, 6.613], [-7.496, -1.594, 6.614], [-7.496, -4.784, 6.614], [-7.496, 1.596, 6.614], [-7.496, 4.786, 6.614], [-3.151, 3.191, 7.866], [-3.151, 0.001, 7.866], [-9.449, 0.001, 7.866], [-3.151, -3.189, 7.866], [-6.298, -3.19, 8.607], [-0.0, 0.0, 8.607], [-6.298, 0.0, 8.607], [-6.298, 3.19, 8.607], [-3.149, 3.19, 9.802], [-3.149, 0.0, 9.802], [-9.447, 0.0, 9.802], [-3.149, -3.19, 9.802], [-6.298, -1.595, 9.802], [-6.298, -4.786, 9.802], [-6.298, 1.595, 9.802], [-6.298, 4.785, 9.802], [-8.239, -1.595, 9.802], [-1.941, 1.595, 9.802], [-8.239, 1.595, 9.802], [-1.941, -1.595, 9.802], [-10.654, -1.595, 9.802], [-4.356, 1.595, 9.802], [-10.654, 1.595, 9.802], [-4.356, -1.595, 9.802], [-6.298, -3.189, 11.057], [-0.003, 0.005, 11.034], [-6.302, -0.007, 11.034], [-6.3, 3.189, 11.022], [-3.124, 3.196, 11.739], [-3.136, -0.006, 11.736], [-9.431, -0.002, 11.735], [-3.16, -3.185, 11.737], [-6.296, -3.196, 13.051], [-0.0, -0.01, 12.986], [-6.298, -0.002, 12.996], [-6.29, 3.184, 12.948], [-9.454, -1.596, 12.977], [-3.151, 1.596, 12.96], [-9.442, 1.594, 12.956], [-3.14, -1.593, 12.976], [-5.094, 4.79, 12.909], [-5.092, 1.58, 12.902], [-5.103, -4.794, 13.019], [-5.102, -1.592, 13.042], [-7.493, -1.599, 13.058], [-7.491, -4.791, 13.037], [-7.494, 1.599, 12.949], [-7.494, 4.77, 12.949], [-3.306, 3.183, 14.139], [-3.126, 0.017, 14.114], [-9.476, 0.016, 14.111], [-3.066, -3.202, 14.126], [-10.6, 5.138, 16.146], [-8.358, 7.341, 16.087], [-12.59, 3.06, 15.697], [-8.048, 3.082, 15.904], [-6.348, 5.587, 15.602], [-10.542, 0.888, 16.089], [-12.637, 6.942, 15.614], [-11.476, 9.47, 15.514], [-14.585, 5.076, 16.138], [-12.596, 5.119, 18.048], [-10.561, 7.387, 17.85], [-8.458, 9.378, 17.936], [-10.437, 2.996, 17.896], [-8.389, 5.141, 17.916], [-6.294, 7.314, 17.984], [-8.377, 0.919, 17.901], [-6.33, 3.015, 17.988], [-4.253, 5.026, 17.836], [-10.509, 5.142, 19.937], [-8.41, 7.269, 19.937], [-12.608, 3.015, 19.937], [-8.41, 3.015, 19.937], [-6.31, 5.142, 19.937], [-10.509, 0.888, 19.937], [-12.608, 7.269, 19.937], [-10.509, 9.396, 19.937], [-14.707, 5.142, 19.937], [-12.608, 5.142, 21.987], [-10.509, 7.269, 21.987], [-8.41, 9.396, 21.987], [-10.509, 3.015, 21.987], [-8.41, 5.142, 21.987], [-6.31, 7.269, 21.987], [-8.41, 0.888, 21.987], [-6.31, 3.015, 21.987], [-4.211, 5.142, 21.987]]}, "structure_relaxed_by_DFT": {"cell_angstrom": [[-6.298, 6.381, 0.0], [-6.298, -6.381, 0.0], [0.0, 0.0, 27.487]], "elements": ["O", "O", "O", "O", "Os", "Os", "Os", "Os", "Os", "Os", "Os", "Os", "O", "O", "O", "O", "O", "O", "O", "O", "O", "O", "O", "O", "O", "O", "O", "O", "Os", "Os", "Os", "Os", "Os", "Os", "Os", "Os", "O", "O", "O", "O", "O", "O", "O", "O", "O", "O", "O", "O", "O", "O", "O", "O", "Os", "Os", "Os", "Os", "Os", "Os", "Os", "Os", "O", "O", "O", "O", "O", "O", "O", "O", "O", "O", "O", "O", "Au", "Au", "Au", "Au", "Au", "Au", "Au", "Au", "Au", "Au", "Au", "Au", "Au", "Au", "Au", "Au", "Au", "Au", "Au", "Au", "Au", "Au", "Au", "Au", "Au", "Au", "Au", "Au", "Au", "Au", "Au", "Au", "Au", "Au", "Au", "Au"], "positions_angstrom": [[-3.152, 3.192, 5.5], [-3.152, 0.001, 5.5], [-9.45, 0.001, 5.5], [-3.152, -3.189, 5.5], [-6.301, -3.189, 6.724], [-0.003, 0.001, 6.724], [-6.301, 0.001, 6.724], [-6.301, 3.192, 6.724], [-9.45, -1.594, 6.574], [-3.152, 1.596, 6.574], [-9.45, 1.596, 6.574], [-3.152, -1.594, 6.574], [-5.106, 4.787, 6.613], [-5.106, 1.596, 6.613], [-5.106, -4.784, 6.613], [-5.106, -1.594, 6.613], [-7.496, -1.594, 6.614], [-7.496, -4.784, 6.614], [-7.496, 1.596, 6.614], [-7.496, 4.786, 6.614], [-3.151, 3.191, 7.866], [-3.151, 0.001, 7.866], [-9.449, 0.001, 7.866], [-3.151, -3.189, 7.866], [-6.298, -3.19, 8.607], [-0.0, 0.0, 8.607], [-6.298, 0.0, 8.607], [-6.298, 3.19, 8.607], [-3.149, 3.19, 9.802], [-3.149, 0.0, 9.802], [-9.447, 0.0, 9.802], [-3.149, -3.19, 9.802], [-6.298, -1.595, 9.802], [-6.298, -4.786, 9.802], [-6.298, 1.595, 9.802], [-6.298, 4.785, 9.802], [-8.239, -1.595, 9.802], [-1.941, 1.595, 9.802], [-8.239, 1.595, 9.802], [-1.941, -1.595, 9.802], [-10.654, -1.595, 9.802], [-4.356, 1.595, 9.802], [-10.654, 1.595, 9.802], [-4.356, -1.595, 9.802], [-6.298, -3.191, 11.018], [-0.001, -0.0, 11.015], [-6.299, -0.002, 11.011], [-6.299, 3.19, 11.018], [-3.131, 3.194, 11.72], [-3.15, -0.006, 11.721], [-9.443, -0.004, 11.721], [-3.167, -3.187, 11.719], [-6.3, -3.195, 12.994], [-0.002, -0.011, 12.97], [-6.3, -0.001, 12.971], [-6.297, 3.186, 12.961], [-9.452, -1.598, 12.946], [-3.152, 1.596, 12.934], [-9.447, 1.595, 12.933], [-3.147, -1.598, 12.945], [-5.085, 4.782, 12.92], [-5.086, 1.588, 12.915], [-5.099, -4.794, 12.988], [-5.101, -1.596, 13.006], [-7.499, -1.596, 13.009], [-7.501, -4.794, 12.992], [-7.512, 1.592, 12.925], [-7.514, 4.778, 12.928], [-3.239, 3.178, 14.11], [-3.14, 0.014, 14.097], [-9.472, 0.017, 14.097], [-3.082, -3.203, 14.104], [-10.678, 5.148, 15.939], [-8.286, 7.309, 15.922], [-12.609, 3.048, 15.662], [-7.904, 3.076, 15.697], [-6.335, 5.426, 15.587], [-10.656, 0.909, 15.92], [-12.63, 7.072, 15.6], [-11.112, 9.458, 15.62], [-14.559, 5.129, 15.939], [-12.616, 5.136, 17.863], [-10.517, 7.358, 17.682], [-8.489, 9.404, 17.714], [-10.439, 3.025, 17.703], [-8.434, 5.122, 17.707], [-6.317, 7.332, 17.832], [-8.427, 0.956, 17.692], [-6.316, 3.03, 17.826], [-4.208, 5.103, 17.701], [-10.518, 5.16, 19.696], [-8.418, 7.287, 19.696], [-12.617, 3.033, 19.696], [-8.418, 3.033, 19.696], [-6.319, 5.16, 19.696], [-10.518, 0.906, 19.696], [-12.617, 7.287, 19.696], [-10.518, 9.414, 19.696], [-14.716, 5.16, 19.696], [-12.617, 5.16, 21.746], [-10.518, 7.287, 21.746], [-8.418, 9.414, 21.746], [-10.518, 3.033, 21.746], [-8.418, 5.16, 21.746], [-6.319, 7.287, 21.746], [-8.418, 0.906, 21.746], [-6.319, 3.033, 21.746], [-4.22, 5.16, 21.746]]}, "notes_on_the_results": {"known_limit": "The work to part is the strained film's, while the metal's surface energy is the unstrained one. The contact angle, the cap on the work of adhesion and any interface energy therefore mix the two, and may be biased where the strain changes the film's area by over 5%, as it does in this cell. The size of that bias wasn't calculated. There is no Hubbard U, and no spin unless the metal is a magnet, so the oxide's metal ions at the cut face may be poorly described. "}, "run_times": ["search of a film's placings with PET-MAD (108 atoms): 65 s on 16 vCPUs (AMD EPYC).", "r²SCAN+rVV10 relaxation of a slab, 5 runs (36 to 108 atoms): 29 to 384 s each on 16 vCPUs (AMD EPYC)."]}